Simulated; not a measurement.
{"formula": "In3CrCl6", "space_group": "R-3c", "property": "electric field gradients and quadrupole couplings", "method": {"name": "r²SCAN+U+rVV10 (U = 1 eV on Cr)", "program": "dft", "known_error": "In our tests on 74 crystals, none a known magnet or with a U, 83 quadrupole couplings lay typically 10% from the measured ones, but small ones can be far off, and in four salts with nearly degenerate d orbitals Fe's Mössbauer splittings were mostly 1.6 to 3 times too large."}, "notes": ["The gradients are for atoms at rest. Vzz is the tensor's principal value of largest size. A coupling is the size of eQVzz/h, for the isotope's tabulated quadrupole moment Q (Stone, IAEA, INDC(NDS)-0833, 2021).", "Spin–orbit coupling is left out, which can move the gradients at and beside In. In our tests it moved some heavy elements' by next to nothing, and Bi's in Bi₂Se₃ by over half.", "The gradients are those of the magnetic state, whose order, uneven filling of the orbitals or slight distortion can give a site a gradient or an asymmetry that the structure's symmetry forbids. Where it makes a site's atoms differ, the largest is given. An NQR line leaves out the hyperfine field of that order, which would split it.", "The remaining notes are on the crystal's structure and ground state.", "In our tests on five chlorides and bromides, the gap in r²SCAN with a U was up to 1.5 eV too narrow.", "r²SCAN+U+rVV10 can choose the wrong magnetic order, or give one to a crystal that really has none."], "caution": "The crystal's structure or ground state is in some doubt; see the notes after the results.", "structure": {"cell": {"a": 11.913, "c": 13.546}, "sites": [["In", "18e", 0.3761, 0, 0.25], ["Cr", "6b", 0, 0, 0], ["Cl", "36f", 0.0197, 0.17, 0.3972]], "relaxed_in": "r²SCAN+U+rVV10 (U = 1 eV on Cr)", "starting_structure": "a calculated one from the Alexandria database"}, "values": {"sites": {"In": {"Vzz_1e21_V_per_m2": -3.29, "asymmetry": 0.52, "isotope": "115In", "quadrupole_coupling_size_MHz": 61.5, "highest_NQR_line_MHz": 10.0}, "Cr": {"Vzz_1e21_V_per_m2": -0.03, "asymmetry": 0.0, "isotope": "53Cr", "quadrupole_coupling_size_MHz": 0.108, "highest_NQR_line_MHz": 0.054}, "Cl": {"Vzz_1e21_V_per_m2": 10.2, "asymmetry": 0.31, "Vzz_axis": "towards a neighbouring Cr", "isotope": "35Cl", "quadrupole_coupling_size_MHz": 20.2, "highest_NQR_line_MHz": 10.3}}}, "ground_state": {"method": "r²SCAN+U+rVV10", "program": "dft", "energy_above_hull_meV_per_atom": 52, "magnetic_order": "ferromagnetic", "kind_of_order_is_decided_in_this_method": false}, "notes_on_the_results": {"notes": ["By Löwdin's projections, Cl's p orbital along the axis of Vzz holds 1.71 electrons, and the two across it 1.86 each on average. These counts move charge from anions to cations, so they compare only between sites with like neighbours, and to about 0.03 electron. In our tests an imbalance of under 0.2 electron followed the gradient poorly.", "The remaining notes are on the crystal's structure and ground state.", "The magnetic order is undecided, since the lowest states are too close to rank with confidence.", "The gap depends on the order: in r²SCAN+U+rVV10 and on the same k-points, another state, with opposed spins and no net moment, has a gap that is 0.09 eV wider."]}, "run_times": {"this_property": ["r²SCAN+U+rVV10 single point with electric field gradients (20 atoms, 128 k-points, spin-polarised): 36 s on 16 vCPUs (AMD EPYC).", "r²SCAN+U+rVV10 single point (20 atoms, 128 k-points, spin-polarised): 41 s on 16 vCPUs (AMD EPYC).", "Together these used 21 vCPU-minutes."]}}